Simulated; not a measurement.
{"formula": "BaPd2Ge", "space_group": "R-3m", "property": "plasma frequency and Fermi velocity", "method": {"name": "r²SCAN", "program": "The DFT code and BoltzTraP2 26.3.1", "known_error": "In our tests on 28 metals, its plasma frequencies missed the measured ones by 13% in the median and were mostly too high, most of all in the magnets Fe and FeSn, at 1.7 and 2.6 times the measured."}, "notes": ["BoltzTraP2 interpolated the bands from 638 irreducible k-points. The sums over the Fermi surface are at 300 K, without spin–orbit coupling. The plasma frequency is Drude's, unscreened. All electrons are taken to have one mean free path λ, which isn't calculated. Correlations that make electrons heavier are left out."], "structure": {"cell": {"a": 4.401, "c": 16.798}, "sites": [["Ba", "3a", 0, 0, 0], ["Pd", "6c", 0, 0, 0.1962], ["Ge", "3b", 0, 0, 0.5]], "relaxed_in": "r²SCAN", "starting_structure": "a calculated one from the Alexandria database"}, "values": {"plasma_frequency_eV": 5.73, "rms_fermi_velocity_1e5_m_per_s": 7.47, "resistivity_times_mean_free_path_1e-16_ohm_m2": 12.2, "lowest_plasma_frequency_eV": 1.57, "highest_plasma_frequency_eV": 6.93, "resistivity_times_mean_free_path_along_best_axis_1e-16_ohm_m2": 8.41, "resistivity_times_mean_free_path_along_worst_axis_1e-16_ohm_m2": 120}, "ground_state": {"method": "r²SCAN", "program": "dft", "energy_above_hull_meV_per_atom": 55, "magnetic_order": "none"}, "notes_on_the_results": {"notes": ["The plasma frequency is 6.93 eV in the ab plane and 1.57 along c, with a root mean square of 5.73. On their own k-mesh, these sums have 0.53 states per eV and atom at the Fermi level.", "The resistivity times λ is 8.41 × 10⁻¹⁶ Ω m² in the ab plane and 120 along c, with a harmonic mean of 12.2.", "The remaining notes are on the crystal's structure and ground state.", "Another structure of this formula, one from Alexandria in space group Pmmn, lies 31 meV per atom below the crystal."]}, "run_times": {"this_property": ["r²SCAN single point with band energies, 4 runs (4 atoms, 675 k-points): from 20 s (bands at 98 k-points) to 38 s (bands at 320 k-points) on 4 vCPUs (Intel Xeon), summing to 2.1 min.", "r²SCAN single point with band energies (4 atoms, 675 k-points, bands at 638 k-points): 10 s on 16 vCPUs (Intel Xeon).", "BoltzTraP2, band interpolation and Boltzmann transport, 3 runs (4 atoms, 3 bands): from 8 s (98 irreducible k-points) to 10 s (638 irreducible k-points) on 4 vCPUs (AMD EPYC), summing to 27 s.", "Together these used 13 vCPU-minutes."]}}